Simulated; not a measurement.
{"formula": "Na5Nd4Si4O16F", "space_group": "I-4", "property": "second-order optical susceptibility", "method": {"name": "r²SCAN perturbation theory to third order, for the electrons at low frequency with the ions held", "program": "Our DFT code, with our own scripts for the figures over directions", "known_error": "In our tests on 17 crystals with gaps over 1.5 eV in r²SCAN, a main entry was typically 15% from the one measured with infrared light and at worst 3 times it, in NaNO₂, and small entries were far rougher."}, "notes": ["The response has local fields but no excitons, and keeps r²SCAN's own gap, which is about 5.4 eV on its k-mesh, though a mesh can miss the band edges.", "d is half of χ⁽²⁾, in Voigt's notation with x, y and z along a, b and c. Symmetry, and Kleinman's at low frequency, gives the entries that aren't listed, and all change sign in the inverted crystal.", "A powder's d is Kurtz and Perry's root mean square over orientations, which ignores phase matching. The largest d is a size, without its sign.", "The tests that give the known error had no compound of Nd.", "The remaining notes are on the crystal's structure and ground state.", "Nd is calculated as trivalent, with its 4f electrons held in the core, so their moment and levels are left out. Its PAW file is pslibrary's, regenerated with an added f projector that was set by agreement with VASP.", "The gap in r²SCAN is usually too narrow, but the 4f levels that are left out, above all Pr's and Tb's, can really lie inside a wide gap, and make the real one narrower still."], "structure": {"cell": {"a": 11.922, "c": 5.483}, "sites": [["Na", "2a", 0, 0, 0], ["Na", "8g", 0.0887, 0.3944, 0.4849], ["Nd", "8g", 0.1171, 0.8159, 0.4788], ["Si", "8g", 0.1016, 0.2476, 0.9905], ["O", "8g", 0.0362, 0.2155, 0.7396], ["O", "8g", 0.0464, 0.184, 0.2231], ["O", "8g", 0.106, 0.3835, 0.0293], ["O", "8g", 0.2021, 0.7697, 0.0532], ["F", "2b", 0, 0, 0.5]], "relaxed_in": "r²SCAN", "starting_structure": "a calculated one from the Materials Project"}, "values": {"powder_d_pm_per_V": 0.25, "largest_d_with_pump_and_harmonic_polarised_alike_pm_per_V": 0.34, "light_polarised_for_that_d": "at θ = 55° from z and φ = −1° from x", "d_pm_per_V": {"d31": -0.29, "d14": 0.01}, "refractive_indices_for_light_polarised": {"across c": 1.73, "along c": 1.741}, "miller_ratio_pm_per_V": 0.031}, "ground_state": {"method": "r²SCAN", "program": "our DFT code", "energy_above_hull_meV_per_atom": 0, "magnetic_order_without_4f_moments": "none"}, "notes_on_the_results": {"notes": ["Miller's ratio is the powder's d over the cube of the mean linear susceptibility. The run bounds its own numerical error at 0.01 pm/V in an entry of d."]}, "run_times": {"this_property": ["Our DFT code, r²SCAN DFPT Raman tensors and χ⁽²⁾ with their ground state (30 atoms, 3×3×3 k-mesh, 4×4×4 k-mesh for the field's response in a reduced basis): 9.0 min on 16 vCPUs (AMD EPYC)."]}}